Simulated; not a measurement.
{"formula": "CdTe", "space_group": "F-43m", "property": "the optical frequencies, with the atoms that move in each", "method": {"name": "lattice dynamics at Γ, starting from the crystal as relaxed in MS2", "program": "VASP 6.6.1", "run_in": "MS2", "as_run": ["VASP calculated the vibrations at Γ from displacements in MS2, for the relaxed crystal."], "in_general": "The harmonic frequencies at the zone centre of the primitive cell are calculated in the ground state's own method and magnetic order, for a metal or an insulator. They leave out the longitudinal shift, anharmonicity and the rest of the zone, so they can't show that a crystal is stable. Against 15 or more crystals' measurements, r²SCAN's and HSE06's highest frequency was typically 2 or 3% off, more if soft. Our DFT code gives the force constants, or VASP the forces on displaced atoms, from which our own scripts take them. The scripts impose the crystal's symmetry and the acoustic sum rule, and find the modes."}, "notes": ["VASP calculated the vibrations at Γ from displacements in MS2, for the relaxed crystal."], "values": {"lowest_optical_vibration_at_Γ_in_cm⁻¹": 137, "highest_vibration_at_Γ_without_the_longitudinal_shift_in_cm⁻¹": 137}, "structure": {"cell": {"a": 6.506}, "sites": [["Cd", "4a", 0, 0, 0], ["Te", "4c", 0.25, 0.25, 0.25]], "relaxed_in": "MS2", "starting_structure": "a measured one from the Crystallography Open Database"}, "notes_on_the_results": {"notes": ["Optical vibrations at Γ in cm⁻¹: 137 (×3). Its kinetic energy is 53% Cd and 47% Te. In a polar crystal these are the transverse frequencies.", "Each element's frequency in cm⁻¹, if one of its atoms moved in every primitive cell, all in step, with the other atoms held, as a root mean square over sites and directions: Cd 100 and Te 94. The root mean square of all the frequencies at Γ, with the three acoustic ones as zero, is 97 cm⁻¹."]}, "run_times": {"this_calculation": ["VASP, MS2 forces in one displaced cell for Γ phonons, 2 runs (2 atoms, 7×7×7 k-mesh): 39 to 46 s each on 16 vCPUs (AMD EPYC)."]}}